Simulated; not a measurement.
{"formula": "Mn3Fe", "space_group": "I4/mmm", "property": "magnetocrystalline anisotropy and orbital moments", "method": {"name": "r²SCAN with spin–orbit coupling, in the projected form, by second variation, summed by tetrahedra, without the spins' canting", "program": "dft", "known_error": "On 20 ferromagnetic metals in our tests, given their measured structures and orders, it had the measured easy direction for 16 and the anisotropy constant within a factor of two for 10, but another order can reverse its sign. r²SCAN has no unique form for spins that can tilt. On 60 random magnets with small cells, in the DFT code but with smearing, older PAW data and coarser k-meshes, the spin–orbit part in its multicollinear form, which we trust less, differed from the projected form's by a median of 21%, and had the other sign for 6."}, "notes": ["The anisotropy is for 0 K, and includes the dipolar energy. We haven't tested the orbital moments against measurements.", "The remaining notes are on the crystal's structure and ground state.", "r²SCAN puts the magnetic metals Cr, Fe and Co too low in energy beside many of their compounds, so one that has been made can seem unstable, most of all where that element is among its competing phases.", "r²SCAN can give a metal moments that are too large, or that the real one lacks, and can choose the wrong order.", "r²SCAN's large moments on Mn made several metals' volumes over 5% too large in our tests."], "caution": "The crystal's structure or ground state is in some doubt; see the notes after the results.", "values": {"anisotropy_constant_MJ_per_m3": -1.59, "anisotropy_energy_meV_per_magnetic_atom": -0.13, "easy_plane_at_right_angles_to": "c", "direction_is_clear_of_the_k_point_error": true, "field_that_turns_it_out_of_the_plane_T": 3.3, "spin_magnetisation_T": 1.2, "orbital_moments_μB": {"spins along c": {"Mn1": 0.007, "Mn2": 0.006, "Mn3": 0.006, "Fe": 0.032}, "spins along a": {"Mn1": 0.007, "Mn2": 0.007, "Mn3": 0.009, "Fe": 0.047}}}, "structure": {"cell": {"a": 3.84, "c": 14.484}, "sites": [["Mn", "4c", 0, 0.5, 0], ["Mn", "4d", 0, 0.5, 0.25], ["Mn", "4e", 0, 0, 0.1264], ["Fe", "4e", 0, 0, 0.378]], "relaxed_in": "r²SCAN", "starting_structure": "a calculated one from the Alexandria database"}, "ground_state": {"method": "r²SCAN", "program": "dft", "energy_above_hull_meV_per_atom": 57, "magnetic_order": "ferrimagnetic", "kind_of_order_is_decided_in_this_method": false}, "notes_on_the_results": {"notes": ["In the calculated order, spins are parallel out to 2.61 Å, and opposed in all of the Mn2–Mn3 pairs at 2.63 Å and in all of the Mn1–Mn3 pairs at 2.65 Å. An element's sites are numbered as they come in the structure. The real crystal's pattern can be another.", "Spin–orbit coupling is added to the collinear state by second variation. In r²SCAN the spin moments within atomic spheres are Mn1 3.38, Mn2 3.46, Mn3 −3.75, Fe 2.54 μB. The magnetic atoms are taken to be those of Mn1, Mn2, Mn3 and Fe.", "The spins lie in the plane at right angles to c. Along c they cost 0.132 meV per magnetic atom more, so K = −1.59 MJ/m³.", "In meV per magnetic atom, the energy along a less that along c is made of −0.113 from spin–orbit coupling in second variation with smearing, +0.000 from removing the smearing and −0.019 from the dipolar fields between the atoms (without a sample's shape). Half the change in each element's spin–orbit energy is Mn +0.005, Fe −0.117. That splits what two elements cause together equally between them, and would add up to the first part if second order were exact.", "Orbital moments are means over a site's atoms, projected on orthogonalised (Löwdin) atomic orbitals, in second variation, and positive where parallel to the atom's spin.", "As a magnet it has no easy axis, and so no magnetic hardness.", "The dipolar part is summed over the spin density of the run without spin–orbit coupling. It leaves out each atom's field on itself, taking an atom to be all the points that lie nearest to it. With touching spheres as the atoms, it would be −0.020 meV per magnetic atom, in place of −0.019.", "In its projected form, r²SCAN sees the spin density only along the direction that is being tested, so a tilt of the spins away from that direction has no exchange field. Symmetry lets the spins cant when they lie along some of these directions. The projected form leaves out the energy of that canting, which can exceed the whole anisotropy, and reverse its sign.", "The finest k-mesh has 4,096 points. The directions' energies are summed on it by tetrahedra, which have no smearing but converge more slowly with the k-mesh. The density, the spin and orbital moments and the elements' shares have a Gaussian smearing of 0.1 eV. The PAW data and the cutoff, of 561 eV, are the defaults of the DFT code.", "The remaining notes are on the crystal's structure and ground state.", "Another structure of this formula, one built by analogy with a form of FeNi₃, in space group P4/mmm, lies 8 meV per atom below the crystal.", "The magnetic order is undecided, since the lowest states are too close to rank with confidence."]}, "run_times": {"this_property": ["r²SCAN single point (8 atoms, 512 k-points, spin-polarised): 23 s on 4 vCPUs (Intel Xeon).", "NumPy and SciPy, dipolar sum over the spin density: 3 s on 4 vCPUs (Intel Xeon).", "r²SCAN single point with force-theorem magnetic anisotropy, continued from the converged state, 2 runs (8 atoms, 512 k-points, spin-polarised): 58 s and 3.2 min (4,096-point k-mesh for the non-self-consistent bands) on 4 vCPUs (Intel Xeon).", "Together these used 19 vCPU-minutes."]}}